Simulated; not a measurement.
{"formula": "Fr2Rb2CuO2", "space_group": "C2/m", "property": "electric field gradients and quadrupole couplings", "method": {"name": "r²SCAN+rVV10", "program": "dft", "known_error": "In our tests on 74 crystals, 83 quadrupole couplings of various elements lay typically 10% from the measured ones, and within 25% four times in five, though small ones can be far off."}, "notes": ["The gradients are for atoms at rest. Vzz is the tensor's principal value of largest size. A coupling is the size of eQVzz/h, for the isotope's tabulated quadrupole moment Q (Stone, IAEA, INDC(NDS)-0833, 2021).", "We haven't compared a gradient at Fr with measurement, so the known error doesn't cover it.", "The values leave out spin–orbit coupling.", "The remaining notes are on the crystal's structure and ground state.", "Nearly all the compounds of Fr from which the hull is built are copies of like elements' compounds, so a missing competing phase is likelier than usual.", "r²SCAN binds monovalent Cu in oxides too weakly against divalent Cu and the metal, by about 0.1 eV for each Cu atom in our test against measurement. So it makes Cu₂O unstable against CuO and Cu, though the real one is stable."], "caution": "Some of these results are doubtful; see the notes after them.", "structure": {"cell": {"a": 13.704, "b": 4.286, "c": 11.77, "beta": 128.37}, "sites": [["Fr", "4i", 0.4434, 0, 0.7179], ["Rb", "4i", 0.2582, 0, 0.88], ["Cu", "2a", 0, 0, 0], ["O", "4i", 0.09, 0, 0.9363]], "relaxed_in": "r²SCAN+rVV10", "starting_structure": "a guess, made by putting other elements into another crystal's structure, with its cell estimated from like compounds, by learned potentials and a fit to DFT's volumes"}, "values": {"sites": {"Fr": {"Vzz_1e21_V_per_m2": 28.4, "asymmetry": 0.22}, "Rb": {"Vzz_1e21_V_per_m2": 3.98, "asymmetry": 0.35, "isotope": "87Rb", "quadrupole_coupling_size_MHz": 12.8, "highest_NQR_line_MHz": 6.55}, "Cu": {"Vzz_1e21_V_per_m2": -11.1, "asymmetry": 0.06, "Vzz_axis": "towards a neighbouring O", "isotope": "63Cu", "quadrupole_coupling_size_MHz": 59.3, "highest_NQR_line_MHz": 29.7}, "O": {"Vzz_1e21_V_per_m2": 5.44, "asymmetry": 0.1, "isotope": "17O", "quadrupole_coupling_size_MHz": 3.36, "highest_NQR_line_MHz": 1.01}}}, "ground_state": {"method": "r²SCAN+rVV10", "program": "dft", "energy_above_hull_meV_per_atom": 5, "magnetic_order": "none"}, "notes_on_the_results": {"notes": ["By Löwdin's projections, Cu's d orbitals hold 9.59 electrons, and dxy + dx²−y² − (dxz + dyz)/2 − dz² is +0.37, with z along the axis of Vzz. These counts move charge from anions to cations, so they compare only between sites with like neighbours, and to about 0.03 electron. A positive imbalance makes Vzz more positive, but uneven p orbitals, which aren't counted, often outweigh it.", "At Fr, Rb and O, a coarser mesh of k-points may change the gradient by up to a quarter, or by 0.04 × 10²¹ V/m² where it is small."]}, "run_times": {"this_property": ["r²SCAN+rVV10 single point with electric field gradients, 2 runs (7 atoms): 58 s (756 k-points) and 1.9 min (1,600 k-points) on 16 vCPUs (Intel Xeon).", "r²SCAN+rVV10 single point (7 atoms, 400 k-points): 63 s on 16 vCPUs (Intel Xeon).", "Together these used 63 vCPU-minutes."]}}